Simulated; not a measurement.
{"formula": "SiC", "space_group": "P6_3mc", "property": "orbital make-up of the electronic states", "method": {"name": "r²SCAN, with Löwdin's projections of the states", "program": "our DFT code", "known_error": "In our tests on 61 crystals, our DFT code and VASP agreed within 0.05 eV on a centre and 1 point on a share nine times in ten, but another choice of orbitals often changes a share by 10 to 60% of itself, and typically moves a centre by 0.1 eV, or by 0.3 for an early metal's d and 0.7 for a metal's p."}, "notes": ["Our DFT code projects the states on free atoms' orbitals, made orthogonal by Löwdin's method, and our own script averages over energy, so counts and shares are approximate.", "A shell's centre is the mean energy of the middle 80% of its filled states, over all its element's atoms, and its marks are the means around their 10% and 90% points. Its count includes its share of the bonds, so a formally empty shell has one too.", "Energies are from the valence-band top, and states are counted down to −17 eV. A shell may have gaps between its marks, so its centre is a mean and needn't be a level. Weight in a distant band can pull a mark far out, and the centre too.", "The shares of the highest filled and the lowest empty state are means over any states that are degenerate with them. Those within 0.3 eV can differ, since a flatter band nearby can outweigh that state.", "The remaining notes are on the crystal's structure and ground state.", "A crystal with this formula and space group has been made, but this one began from another, predicted structure, and needn't have the same arrangement of atoms.", "The gap in r²SCAN is typically 20 to 30% too narrow, by our tests."], "caution": "Some of these results are doubtful; see the notes after them.", "structure": {"cell": {"a": 3.078, "c": 10.076}, "sites": [["Si", "2a", 0, 0, 0], ["Si", "2b", "1/3", "2/3", 0.25], ["C", "2a", 0, 0, 0.1874], ["C", "2b", "1/3", "2/3", 0.4381]], "relaxed_in": "r²SCAN", "starting_structure": "a calculated one from the Alexandria database"}, "values": {"filled_shells": {"Si 3p": {"electrons_per_atom": 2.0, "centre_eV": null, "lower_mark_eV": null, "upper_mark_eV": -1.8}, "C 2p": {"electrons_per_atom": 3.8, "centre_eV": -3.68, "lower_mark_eV": -7.7, "upper_mark_eV": -1.1}}, "shares_within_0.3_eV_of_the_valence_band_top_percent": {"C 2p": 89, "Si 3p": 7, "the rest": 4}, "shares_within_0.3_eV_of_the_conduction_band_bottom_percent": {"Si 3p": 46, "C 2p": 7, "the rest": 46}, "shares_of_the_highest_filled_state_percent": {"C 2p": 92, "Si 3p": 4, "the rest": 4}, "shares_of_the_lowest_empty_state_percent": {"Si 3p": 47, "C 2p": 7, "the rest": 46}}, "ground_state": {"method": "r²SCAN", "program": "our DFT code", "energy_above_hull_meV_per_atom": 0, "magnetic_order": "none"}, "notes_on_the_results": {"notes": ["Part of Si 3p lies far down, among the s bands, which pull its lower mark down to −13.2 eV, and can pull its centre too, which comes out at −6.21 eV, so neither is given as a value.", "The rest of the states lies in shells that aren't named, such as most elements' outer s, or in no orbital, as between the atoms. At the conduction-band bottom it is so large that the named shells are a poor description.", "The remaining notes are on the crystal's structure and ground state.", "Another structure of this formula is level with the crystal within the error of its estimate. The estimate rests on a stored DFT result in VASP's r²SCAN, shifted by a fit to the scale of our DFT code's r²SCAN. Only the shift depends on a structure that a learned potential relaxed."]}, "run_times": {"this_property": ["Our DFT code, r²SCAN single point with density of states (8 atoms, 300 k-points, 2,646-point k-mesh for the density of states): 11 s on 4 vCPUs (AMD EPYC)."]}}